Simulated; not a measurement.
{"formula": "NbRh", "space_group": "Amm2", "property": "magnetic ground state among collinear orders", "method": {"name": "r²SCAN", "program": "dft", "known_error": "On metals with no moment on V to Ni or in an f shell in our tests, it told rightly whether a magnet has a net moment or is an antiferromagnet in 4 of 7, gave moments to 7 of 18 that have no magnetic order, and made weak magnets' moments several times too large."}, "notes": ["The moments are spins alone, and a site's is that within a sphere whose radius is about 0.4 of its atom's shortest bond.", "A label such as Nb1 counts that element's sites, in the structure's order."], "caution": "Some of these results are doubtful; see the notes after them.", "structure": {"cell": {"a": 2.862, "b": 13.731, "c": 4.816}, "sites": [["Nb", "2a", 0, 0, 0], ["Nb", "4d", 0, 0.1586, 0.3759], ["Rh", "2b", 0.5, 0, 0.5177], ["Rh", "4e", 0.5, 0.174, 0.8736]], "relaxed_in": "r²SCAN", "starting_structure": "a calculated one from the Alexandria database"}, "values": {"magnetic_order": "antiferromagnetic", "kind_of_order_is_decided_in_this_method": true, "net_moment_μB_per_formula_unit": 0.0, "site_moments_μB": {"Nb1": [0.25, -0.25], "Nb2": [0.1, -0.1]}, "list_of_orders": [{"order": "the ground state's order (spins opposed in none of the Nb1–Nb1 pairs at 2.86 Å, all at 4.82 Å and half at 7.28 Å)", "energy_meV_per_magnetic_atom": -4.1}, {"order": "parallel spins", "energy_meV_per_magnetic_atom": 0}, {"order": "spins opposed in none of the Nb1–Nb1 pairs at 2.86 Å, none at 4.82 Å and all at 7.28 Å", "energy_meV_per_magnetic_atom": 2.1}, {"order": "spins opposed in all of the Nb1–Nb1 pairs at 2.86 Å, none at 4.82 Å and none at 7.28 Å", "energy_meV_per_magnetic_atom": 7.7}]}, "ground_state": {"method": "r²SCAN", "program": "dft", "energy_above_hull_meV_per_atom": 25}, "notes_on_the_results": {"notes": ["By their coarse meshes of k-points, the list's energies can be several meV off.", "Another structure of this formula, a measured one (COD 2310202) in space group P4/mmm, lies 25 meV per atom below the crystal.", "Spins are parallel out to 2.86 Å, and opposed in all of the Nb1–Nb1 pairs at 4.82 Å and in all at 5.60 Å. The spins form alternating (011) layers, 4.5 Å apart. DFT often gives a metal weak moments that the real one lacks, so this one's may not be real.", "This is the lowest state found from eight collinear starts. The list's distances and energies, per magnetic atom, are from rougher runs with fewer k-points, on the structure relaxed from parallel spins. With the full k-points, and relaxed only where that promised a gain, this state lies 4.0 meV per magnetic atom below parallel spins. The list leaves out further states, from +9.3 up. The atoms that count as magnetic here are 1/3 of the Nb."]}}